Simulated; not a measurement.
{"formula": "Na6BaI8", "space_group": "Fm-3m", "property": "Bader charges", "method": {"name": "r²SCAN+rVV10, with Bader's analysis of the density", "program": "our DFT code", "known_error": "In our tests on over 100 crystals, our DFT code's and VASP's mean charges of an element differed by 0.01 e in the median, and by about 0.3 e at most, in perchlorates, where our DFT code's match a calculation with all the electrons."}, "notes": ["Sites are numbered by element in the order of the structure's list, and are given only where an element's atoms differ by 0.05 e or more.", "A Bader charge is not an oxidation state: in a salt it's usually smaller, and in an alloy it also counts how the atoms share the space.", "Our own script averages the atoms' charges, and gives any maximum of the density on a bond between two like atoms of a non-metal or metalloid to those atoms.", "The values leave out spin–orbit coupling.", "The remaining notes are on the crystal's structure and ground state.", "The gap of a halide in r²SCAN+rVV10 is typically 25 to 35% too narrow, by our tests.", "With spin–orbit coupling a gap in r²SCAN+rVV10 is usually too narrow, so it needn't be nearer the real one than the gap without."], "structure": {"cell": {"a": 12.936}, "sites": [["Na", "24d", 0, 0.25, 0.25], ["Ba", "4a", 0, 0, 0], ["I", "8c", 0.25, 0.25, 0.25], ["I", "24e", 0.2614, 0, 0]], "relaxed_in": "r²SCAN+rVV10", "starting_structure": "a calculated one from the Alexandria database"}, "values": {"mean_charges_e": {"Na": 0.87, "Ba": 1.46, "I": -0.84}, "charges_of_unlike_sites_e": {"I1": -0.87, "I2": -0.82}, "mean_basin_volumes_Å3": {"Na": 10.4, "Ba": 28.0, "I": 56.2}}, "ground_state": {"method": "r²SCAN+rVV10", "program": "our DFT code", "energy_above_hull_meV_per_atom": 37, "magnetic_order": "none"}, "run_times": {"this_property": ["Our DFT code, r²SCAN+rVV10 single point with Bader charges (15 atoms, 4×4×4 k-mesh): 64 s on 4 vCPUs (Intel Xeon)."]}}